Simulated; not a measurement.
{"material": "amorphous Ca₂Sc₂O₅ on SiGe", "family": "amorphous insulators on silicon, germanium and other cubic channels", "design": {"channel": "SiGe", "host": "Ca", "guest": "Sc", "share": 0.5, "nitrogen": 0}, "what": "one periodic stack of amorphous Ca₂Sc₂O₅ and SiGe(001), with two interfaces", "formula": "Ca28Sc28Ge44O86Si44", "method": "A stack is periodic, with two abrupt interfaces on SiGe(001), and has no native oxide, interlayer, hydrogen or fixed charge. The insulator has just enough extra anions to take the electrons of the faces' cut bonds. The channel is an unstrained, ordered cell of eight atoms, and not a random alloy. The insulator was melted and quenched between the faces by the learned potential PET-MAD, with every mass set to 25 u, under restraints that keep the channel whole, its back bonds free of anions, the anions apart and the film unpolarised. Then r²SCAN relaxed it for up to about eight steps at one k-point, with the channel's inner planes held, and lined up the two sides by the potentials at their atoms. The insulator's edges are medians over 6 cells of the glass alone, which PET-MAD quenched and r²SCAN relaxed. They are from PBE0 with 1/ε∞ of exact exchange, in one snapshot of PET-MAD's zero-point and 300 K vibrations. The channel's edges are HSE06's at r²SCAN's lattice, with the valence edge raised as spin–orbit coupling raises r²SCAN's. The code is our DFT code, but for the channel's lattice and spin–orbit shift and the glass's ε∞, which are VASP's.", "check_against_measurements": {"summary": "This method failed its check, against internal photoemission from one group on 12 channels and photoemission from seven groups on silicon. Between channels, a change in the insulator's conduction edge over the channel's valence edge was 0.68 eV off (root mean square), where 0.5 was allowed and predicting no change gives 0.70. A change of insulator was 0.69 eV off for electrons, against 0.64, and 0.87 for holes, against 0.92. Without silica, both were about twice as far off as predicting no change. Against internal photoemission, the conduction edges of insulators other than silica lay 0.5 eV too low on silicon, on average, and 0.5 eV too high on germanium. Barriers for holes were 0.7 eV too high on average, and Al₂O₃'s and HfO₂'s on silicon 0.9 to 2.3 eV too high. Nine of the alloy channels weren't compared, SiGe among them. The channel's gap, which the barrier for electrons subtracts, is unchecked, as are the density, the permittivity and the bonds.", "properties": {}}, "caveats": ["The potential feels no long-range field, and it sets where the ions near the interface end up, and so the interface's dipole. Melting eight pairs again in r²SCAN moved their mean barriers by up to 0.7 eV, and the standard errors leave that out.", "A stack has a gap if r²SCAN gives it over 0.3 eV at its one k-point. The others are averaged in, and the mean is unsound if they are the majority.", "By our own rule, a cell is partly crystallised if its cations' strongest Bragg peak is over half a perfect crystal's. Glassy ones have 0.15 to 0.4 of it, and some lie between.", "The hybrid's gaps of these glasses can miss those of real films by about 2 eV either way. Silica's is 9.9 eV against a measured 8.9 (Afanas'ev and Stesmans, 2000)."], "this_stack": {"electron_barrier_ev": 2.87, "hole_barrier_ev": 1.899, "r2scan_gap_at_one_k_point_ev": 0.488}, "mean_of_all_stacks": {"electron_barrier_ev": 2.168, "hole_barrier_ev": 2.602, "percent_with_a_gap": 100.0}, "partly_crystallised": false, "strongest_bragg_peak_of_the_cations": 0.301, "mean_atom_of_the_channel_faces": {"bonds_to_insulator_anions": 1.875, "bonds_to_insulator_cations": 0.0, "bonds_along_the_face": 0.0, "share_with_under_four_bonds": 0.125}, "largest_force_left_ev_angstrom": 0.5, "quench_ps": 13.8, "structure_from_learned_potential": {"lattice_angstrom": [[11.106, 0.0, 0.0], [0.0, 11.106, 0.0], [0.0, 0.0, 34.14]], "sites_fractional": [["Si", 0.0354, 0.0062, 0.4088], ["Ge", 0.2411, 0.2283, 0.4105], ["Si", 0.9975, 0.4966, 0.4027], ["Ge", 0.2623, 0.7689, 0.4161], ["Si", 0.476, 0.9904, 0.4138], ["Ge", 0.7824, 0.2849, 0.4077], ["Si", 0.5277, 0.5152, 0.4074], ["Ge", 0.7458, 0.7192, 0.4068], ["Si", 0.1301, 0.3723, 0.3671], ["Ge", 0.3836, 0.1224, 0.3668], ["Si", 0.1373, 0.8742, 0.3655], ["Ge", 0.383, 0.634, 0.3707], ["Si", 0.6286, 0.3789, 0.3649], ["Ge", 0.8888, 0.1218, 0.3706], ["Si", 0.6203, 0.8773, 0.3727], ["Ge", 0.886, 0.6261, 0.3606], ["Si", 0.005, 0.2494, 0.3266], ["Ge", 0.2517, 0.0045, 0.3249], ["Si", 0.01, 0.7567, 0.3246], ["Ge", 0.2537, 0.5052, 0.3281], ["Si", 0.5058, 0.2506, 0.3263], ["Ge", 0.7475, 0.0023, 0.3297], ["Si", 0.5061, 0.7534, 0.3275], ["Ge", 0.7494, 0.502, 0.3234], ["Si", 0.1223, 0.125, 0.2847], ["Ge", 0.3778, 0.375, 0.2847], ["Si", 0.1223, 0.625, 0.2847], ["Ge", 0.3778, 0.875, 0.2847], ["Si", 0.6223, 0.125, 0.2847], ["Ge", 0.8778, 0.375, 0.2847], ["Si", 0.6223, 0.625, 0.2847], ["Ge", 0.8778, 0.875, 0.2847], ["Si", 0.0027, 0.0, 0.244], ["Ge", 0.2472, 0.25, 0.244], ["Si", 0.0027, 0.5, 0.244], ["Ge", 0.2472, 0.75, 0.244], ["Si", 0.5027, 0.0, 0.244], ["Ge", 0.7472, 0.25, 0.244], ["Si", 0.5027, 0.5, 0.244], ["Ge", 0.7472, 0.75, 0.244], ["Si", 0.1223, 0.375, 0.2033], ["Ge", 0.3778, 0.125, 0.2033], ["Si", 0.1223, 0.875, 0.2033], ["Ge", 0.3778, 0.625, 0.2033], ["Si", 0.6223, 0.375, 0.2033], ["Ge", 0.8778, 0.125, 0.2033], ["Si", 0.6223, 0.875, 0.2033], ["Ge", 0.8778, 0.625, 0.2033], ["Si", 0.0027, 0.25, 0.1627], ["Ge", 0.2472, 0.0, 0.1627], ["Si", 0.0027, 0.75, 0.1627], ["Ge", 0.2472, 0.5, 0.1627], ["Si", 0.5027, 0.25, 0.1627], ["Ge", 0.7472, 0.0, 0.1627], ["Si", 0.5027, 0.75, 0.1627], ["Ge", 0.7472, 0.5, 0.1627], ["Si", 0.1223, 0.125, 0.122], ["Ge", 0.3778, 0.375, 0.122], ["Si", 0.1223, 0.625, 0.122], ["Ge", 0.3778, 0.875, 0.122], ["Si", 0.6223, 0.125, 0.122], ["Ge", 0.8778, 0.375, 0.122], ["Si", 0.6223, 0.625, 0.122], ["Ge", 0.8778, 0.875, 0.122], ["Si", 0.9979, 0.0048, 0.081], ["Ge", 0.2456, 0.2527, 0.0792], ["Si", 0.9969, 0.5032, 0.0801], ["Ge", 0.2473, 0.7523, 0.0825], ["Si", 0.5007, 0.0001, 0.08], ["Ge", 0.7489, 0.251, 0.0792], ["Si", 0.504, 0.4964, 0.0811], ["Ge", 0.7423, 0.757, 0.0814], ["Si", 0.1113, 0.3743, 0.0386], ["Ge", 0.3828, 0.1296, 0.0385], ["Si", 0.125, 0.8821, 0.043], ["Ge", 0.3754, 0.6236, 0.0441], ["Si", 0.6246, 0.3777, 0.0374], ["Ge", 0.8728, 0.1211, 0.0374], ["Si", 0.6207, 0.8777, 0.0385], ["Ge", 0.8749, 0.6401, 0.0408], ["Si", 0.0133, 0.2288, 0.9966], ["Ge", 0.2338, 0.0161, 0.9987], ["Si", 0.0174, 0.7535, 0.0024], ["Ge", 0.221, 0.5297, 0.0024], ["Si", 0.5185, 0.2385, 0.996], ["Ge", 0.7292, 0.0147, 0.9904], ["Si", 0.5093, 0.7296, 0.0029], ["Ge", 0.7304, 0.536, 0.9973], ["O", 0.4192, 0.7914, 0.9732], ["Sc", 0.5734, 0.4967, 0.7707], ["O", 0.2551, 0.5132, 0.7709], ["Sc", 0.9879, 0.3033, 0.9002], ["Ca", 0.6778, 0.0288, 0.7173], ["O", 0.1223, 0.117, 0.422], ["O", 0.3698, 0.1654, 0.8624], ["Ca", 0.5185, 0.0331, 0.6341], ["O", 0.8536, 0.4019, 0.8672], ["O", 0.9429, 0.3941, 0.5161], ["O", 0.1677, 0.5935, 0.8413], ["O", 0.0917, 0.9346, 0.8513], ["Ca", 0.9453, 0.7614, 0.5779], ["O", 0.9279, 0.6544, 0.8611], ["O", 0.9732, 0.2805, 0.7197], ["Ca", 0.7995, 0.4951, 0.4806], ["Ca", 0.903, 0.0098, 0.6169], ["Sc", 0.6137, 0.3258, 0.5748], ["Sc", 0.0681, 0.1203, 0.8426], ["O", 0.1686, 0.754, 0.7863], ["O", 0.2718, 0.066, 0.5495], ["Ca", 0.2592, 0.9118, 0.5983], ["Ca", 0.1575, 0.185, 0.6707], ["O", 0.7893, 0.8998, 0.5695], ["O", 0.9909, 0.9263, 0.4454], ["O", 0.1182, 0.1121, 0.7843], ["Sc", 0.3352, 0.809, 0.9227], ["O", 0.4774, 0.4424, 0.4429], ["Sc", 0.9786, 0.1289, 0.7462], ["Ca", 0.5492, 0.7819, 0.7659], ["Sc", 0.3884, 0.1045, 0.7212], ["Ca", 0.0376, 0.6478, 0.6614], ["O", 0.2414, 0.9694, 0.7153], ["Sc", 0.8564, 0.719, 0.7472], ["O", 0.7332, 0.836, 0.7259], ["O", 0.5159, 0.074, 0.4495], ["O", 0.5285, 0.965, 0.5617], ["Sc", 0.2238, 0.5608, 0.8962], ["O", 0.4848, 0.9708, 0.6953], ["O", 0.7545, 0.204, 0.5754], ["O", 0.8398, 0.6251, 0.6923], ["Ca", 0.0035, 0.3862, 0.5806], ["Sc", 0.6897, 0.0428, 0.5544], ["Sc", 0.0575, 0.7667, 0.8344], ["Ca", 0.3198, 0.4573, 0.7134], ["Sc", 0.1121, 0.6108, 0.7496], ["Ca", 0.5802, 0.338, 0.6708], ["O", 0.9665, 0.5515, 0.7787], ["O", 0.4545, 0.3506, 0.7963], ["O", 0.525, 0.4873, 0.7128], ["O", 0.5948, 0.6234, 0.9826], ["Ca", 0.5379, 0.2858, 0.4768], ["O", 0.1014, 0.637, 0.9886], ["Ca", 0.9747, 0.6364, 0.9264], ["Ca", 0.2885, 0.2026, 0.9196], ["O", 0.1951, 0.2994, 0.5652], ["Ca", 0.2467, 0.9425, 0.7845], ["O", 0.051, 0.5736, 0.4383], ["O", 0.81, 0.1048, 0.7662], ["O", 0.4833, 0.224, 0.538], ["O", 0.2853, 0.2563, 0.7174], ["O", 0.7401, 0.2832, 0.4569], ["O", 0.582, 0.3944, 0.896], ["O", 0.9538, 0.2829, 0.958], ["Sc", 0.3546, 0.8471, 0.6837], ["Ca", 0.596, 0.7917, 0.5854], ["Sc", 0.475, 0.3024, 0.8545], ["O", 0.1431, 0.5335, 0.6983], ["O", 0.6685, 0.6385, 0.8731], ["O", 0.6948, 0.363, 0.7728], ["O", 0.8975, 0.122, 0.8543], ["O", 0.4904, 0.6122, 0.8077], ["Sc", 0.7279, 0.4902, 0.8966], ["O", 0.7302, 0.9982, 0.6544], ["Ca", 0.0687, 0.9516, 0.919], ["O", 0.8257, 0.7127, 0.4515], ["O", 0.0552, 0.9513, 0.577], ["Sc", 0.3522, 0.2066, 0.5808], ["Sc", 0.444, 0.4671, 0.9271], ["O", 0.1925, 0.8093, 0.6536], ["Ca", 0.4804, 0.0113, 0.8402], ["O", 0.7166, 0.6273, 0.7755], ["O", 0.9427, 0.8324, 0.6457], ["O", 0.7974, 0.5239, 0.9504], ["Sc", 0.1074, 0.1244, 0.5701], ["Sc", 0.0048, 0.7419, 0.4601], ["Ca", 0.4216, 0.0404, 0.5096], ["O", 0.6213, 0.4698, 0.6145], ["O", 0.4562, 0.8769, 0.8891], ["O", 0.2897, 0.0951, 0.6275], ["O", 0.2823, 0.262, 0.4579], ["O", 0.995, 0.0534, 0.6913], ["O", 0.4185, 0.7193, 0.7158], ["Ca", 0.8741, 0.2187, 0.6658], ["Sc", 0.0113, 0.4898, 0.8379], ["O", 0.066, 0.4658, 0.9011], ["Sc", 0.8241, 0.2474, 0.5163], ["O", 0.6162, 0.1373, 0.984], ["O", 0.651, 0.8404, 0.8263], ["O", 0.5567, 0.1932, 0.7167], ["O", 0.3945, 0.8218, 0.8127], ["Ca", 0.9369, 0.967, 0.5126], ["O", 0.5031, 0.2368, 0.6169], ["O", 0.1246, 0.1358, 0.9858], ["O", 0.4257, 0.082, 0.7766], ["O", 0.022, 0.7599, 0.7224], ["O", 0.0007, 0.1595, 0.525], ["O", 0.164, 0.7378, 0.9072], ["O", 0.7778, 0.3841, 0.671], ["O", 0.3987, 0.6382, 0.8969], ["O", 0.8891, 0.4094, 0.4189], ["O", 0.6414, 0.6013, 0.421], ["O", 0.9679, 0.8159, 0.9633], ["Ca", 0.8003, 0.9811, 0.8189], ["O", 0.3394, 0.3976, 0.8883], ["O", 0.9969, 0.7617, 0.5141], ["O", 0.2533, 0.9729, 0.9488], ["Sc", 0.5151, 0.7364, 0.8578], ["O", 0.9329, 0.5604, 0.6085], ["O", 0.4432, 0.3015, 0.9615], ["O", 0.0606, 0.3163, 0.8314], ["O", 0.1028, 0.1629, 0.8995], ["Ca", 0.5244, 0.6392, 0.6666], ["Sc", 0.7811, 0.8156, 0.6687], ["Sc", 0.5658, 0.2248, 0.7755], ["O", 0.6846, 0.3799, 0.5231], ["O", 0.6904, 0.7056, 0.6348], ["Ca", 0.8009, 0.2649, 0.8216], ["Ca", 0.2377, 0.2976, 0.7871], ["Sc", 0.7719, 0.6974, 0.8287], ["Sc", 0.083, 0.8944, 0.6904], ["Sc", 0.31, 0.649, 0.8061], ["O", 0.7645, 0.0763, 0.5056], ["O", 0.6118, 0.1789, 0.8308], ["O", 0.3755, 0.892, 0.4277], ["O", 0.4426, 0.8157, 0.6293], ["Ca", 0.1278, 0.3048, 0.4999], ["O", 0.0124, 0.2028, 0.618], ["Ca", 0.8497, 0.4382, 0.7322], ["O", 0.8987, 0.8073, 0.8012], ["O", 0.2815, 0.5085, 0.9559], ["Sc", 0.7786, 0.5367, 0.6397]]}, "structure_after_r2scan": {"lattice_angstrom": [[11.106, 0.0, 0.0], [0.0, 11.106, 0.0], [0.0, 0.0, 34.14]], "sites_fractional": [["Si", 0.0319, 0.9954, 0.4067], ["Ge", 0.2321, 0.2212, 0.4121], ["Si", 0.9887, 0.4882, 0.4043], ["Ge", 0.2586, 0.7664, 0.4192], ["Si", 0.4735, 0.9866, 0.4144], ["Ge", 0.7722, 0.2781, 0.4062], ["Si", 0.5182, 0.5116, 0.4059], ["Ge", 0.7384, 0.7139, 0.4088], ["Si", 0.1259, 0.3689, 0.3681], ["Ge", 0.3798, 0.1211, 0.3673], ["Si", 0.1384, 0.866, 0.3638], ["Ge", 0.3738, 0.6352, 0.3692], ["Si", 0.6236, 0.376, 0.363], ["Ge", 0.8833, 0.1165, 0.3696], ["Si", 0.6183, 0.8738, 0.3732], ["Ge", 0.8825, 0.6243, 0.362], ["Si", 0.0027, 0.2466, 0.3273], ["Ge", 0.2497, 0.0022, 0.3251], ["Si", 0.0065, 0.7533, 0.3245], ["Ge", 0.2499, 0.5013, 0.328], ["Si", 0.5014, 0.2477, 0.3257], ["Ge", 0.7442, 0.9976, 0.3291], ["Si", 0.5034, 0.7509, 0.328], ["Ge", 0.7478, 0.5009, 0.3239], ["Si", 0.1223, 0.125, 0.2847], ["Ge", 0.3778, 0.375, 0.2847], ["Si", 0.1223, 0.625, 0.2847], ["Ge", 0.3778, 0.875, 0.2847], ["Si", 0.6223, 0.125, 0.2847], ["Ge", 0.8778, 0.375, 0.2847], ["Si", 0.6223, 0.625, 0.2847], ["Ge", 0.8778, 0.875, 0.2847], ["Si", 0.0027, 0.0, 0.244], ["Ge", 0.2472, 0.25, 0.244], ["Si", 0.0027, 0.5, 0.244], ["Ge", 0.2472, 0.75, 0.244], ["Si", 0.5027, 0.0, 0.244], ["Ge", 0.7472, 0.25, 0.244], ["Si", 0.5027, 0.5, 0.244], ["Ge", 0.7472, 0.75, 0.244], ["Si", 0.1223, 0.375, 0.2033], ["Ge", 0.3778, 0.125, 0.2033], ["Si", 0.1223, 0.875, 0.2033], ["Ge", 0.3778, 0.625, 0.2033], ["Si", 0.6223, 0.375, 0.2033], ["Ge", 0.8778, 0.125, 0.2033], ["Si", 0.6223, 0.875, 0.2033], ["Ge", 0.8778, 0.625, 0.2033], ["Si", 0.0027, 0.25, 0.1627], ["Ge", 0.2472, 0.0, 0.1627], ["Si", 0.0027, 0.75, 0.1627], ["Ge", 0.2472, 0.5, 0.1627], ["Si", 0.5027, 0.25, 0.1627], ["Ge", 0.7472, 0.0, 0.1627], ["Si", 0.5027, 0.75, 0.1627], ["Ge", 0.7472, 0.5, 0.1627], ["Si", 0.1223, 0.125, 0.122], ["Ge", 0.3778, 0.375, 0.122], ["Si", 0.1223, 0.625, 0.122], ["Ge", 0.3778, 0.875, 0.122], ["Si", 0.6223, 0.125, 0.122], ["Ge", 0.8778, 0.375, 0.122], ["Si", 0.6223, 0.625, 0.122], ["Ge", 0.8778, 0.875, 0.122], ["Si", 0.0004, 0.0017, 0.0812], ["Ge", 0.2461, 0.2516, 0.08], ["Si", 0.9966, 0.5031, 0.0803], ["Ge", 0.246, 0.7529, 0.0821], ["Si", 0.4962, 0.0051, 0.0817], ["Ge", 0.7436, 0.255, 0.0791], ["Si", 0.5015, 0.4972, 0.0809], ["Ge", 0.7473, 0.7515, 0.0824], ["Si", 0.1159, 0.3767, 0.04], ["Ge", 0.3779, 0.1264, 0.0382], ["Si", 0.1228, 0.8794, 0.0411], ["Ge", 0.3723, 0.6225, 0.0433], ["Si", 0.6189, 0.3786, 0.0359], ["Ge", 0.889, 0.135, 0.0385], ["Si", 0.6124, 0.8696, 0.0441], ["Ge", 0.875, 0.6348, 0.0395], ["Si", 0.027, 0.2402, 0.9953], ["Ge", 0.2324, 0.0134, 0.9974], ["Si", 0.0155, 0.7476, 0.0011], ["Ge", 0.2203, 0.5258, 0.0014], ["Si", 0.5132, 0.2339, 0.9968], ["Ge", 0.7141, 0.0332, 0.0136], ["Si", 0.5071, 0.7318, 0.0044], ["Ge", 0.7274, 0.5338, 0.9967], ["O", 0.4265, 0.8039, 0.9747], ["Sc", 0.5246, 0.4685, 0.7686], ["O", 0.2137, 0.5039, 0.7652], ["Sc", 0.9916, 0.3068, 0.8973], ["Ca", 0.6184, 0.0083, 0.7081], ["O", 0.1175, 0.1051, 0.4212], ["O", 0.3362, 0.1405, 0.8583], ["Ca", 0.4949, 0.0173, 0.6194], ["O", 0.8432, 0.3874, 0.8689], ["O", 0.9123, 0.3814, 0.5139], ["O", 0.1489, 0.5979, 0.8404], ["O", 0.0592, 0.9167, 0.849], ["Ca", 0.9062, 0.7579, 0.5737], ["O", 0.9042, 0.6513, 0.8573], ["O", 0.92, 0.2713, 0.7346], ["Ca", 0.773, 0.4735, 0.4805], ["Ca", 0.831, 0.0173, 0.6051], ["Sc", 0.5765, 0.2882, 0.569], ["Sc", 0.053, 0.1023, 0.8385], ["O", 0.132, 0.7467, 0.7783], ["O", 0.2227, 0.0673, 0.5441], ["Ca", 0.2097, 0.9008, 0.591], ["Ca", 0.1174, 0.1556, 0.6753], ["O", 0.7344, 0.8663, 0.5642], ["O", 0.9905, 0.91, 0.4422], ["O", 0.1031, 0.1019, 0.7818], ["Sc", 0.3377, 0.7935, 0.9242], ["O", 0.4603, 0.4405, 0.4407], ["Sc", 0.9253, 0.1154, 0.7568], ["Ca", 0.5083, 0.7713, 0.7642], ["Sc", 0.3626, 0.107, 0.7159], ["Ca", 0.9949, 0.6427, 0.656], ["O", 0.199, 0.9755, 0.7062], ["Sc", 0.8024, 0.718, 0.7373], ["O", 0.6656, 0.8132, 0.7145], ["O", 0.509, 0.0693, 0.4507], ["O", 0.4888, 0.9385, 0.5441], ["Sc", 0.2126, 0.5602, 0.8952], ["O", 0.4331, 0.9884, 0.6795], ["O", 0.699, 0.1444, 0.5642], ["O", 0.7949, 0.6227, 0.6856], ["Ca", 0.9609, 0.3781, 0.5795], ["Sc", 0.6577, 0.992, 0.5325], ["Sc", 0.0135, 0.7645, 0.8233], ["Ca", 0.2721, 0.4481, 0.7061], ["Sc", 0.0683, 0.6029, 0.7442], ["Ca", 0.5436, 0.3308, 0.665], ["O", 0.9374, 0.5455, 0.781], ["O", 0.4251, 0.3199, 0.7924], ["O", 0.4793, 0.481, 0.71], ["O", 0.6029, 0.6361, 0.9861], ["Ca", 0.5106, 0.2793, 0.4746], ["O", 0.0997, 0.6314, 0.9891], ["Ca", 0.9534, 0.6338, 0.923], ["Ca", 0.2652, 0.1796, 0.9165], ["O", 0.1538, 0.3028, 0.5676], ["Ca", 0.2235, 0.9285, 0.7725], ["O", 0.0421, 0.5608, 0.4406], ["O", 0.7273, 0.0892, 0.7597], ["O", 0.4335, 0.2223, 0.5336], ["O", 0.249, 0.2507, 0.7144], ["O", 0.7197, 0.2729, 0.4537], ["O", 0.5664, 0.3725, 0.8896], ["O", 0.9638, 0.2939, 0.9578], ["Sc", 0.3082, 0.8551, 0.6747], ["Ca", 0.5397, 0.7676, 0.5773], ["Sc", 0.4478, 0.2743, 0.8494], ["O", 0.0936, 0.5228, 0.6935], ["O", 0.6466, 0.6117, 0.8656], ["O", 0.6615, 0.3513, 0.7751], ["O", 0.8837, 0.1068, 0.8249], ["O", 0.451, 0.594, 0.8038], ["Sc", 0.7086, 0.475, 0.8945], ["O", 0.6816, 0.9802, 0.6472], ["Ca", 0.073, 0.9234, 0.9152], ["O", 0.8119, 0.7032, 0.4542], ["O", 0.0071, 0.95, 0.5751], ["Sc", 0.3061, 0.2041, 0.5777], ["Sc", 0.4281, 0.4408, 0.9227], ["O", 0.1462, 0.8057, 0.6479], ["Ca", 0.4434, 0.9858, 0.8356], ["O", 0.6832, 0.6108, 0.7682], ["O", 0.8987, 0.8345, 0.6407], ["O", 0.7794, 0.5207, 0.948], ["Sc", 0.0686, 0.1223, 0.5783], ["Sc", 0.9926, 0.7285, 0.4611], ["Ca", 0.3671, 0.0452, 0.5026], ["O", 0.6083, 0.4264, 0.6065], ["O", 0.4435, 0.8556, 0.8856], ["O", 0.212, 0.0942, 0.6194], ["O", 0.2717, 0.2439, 0.4605], ["O", 0.9475, 0.0454, 0.701], ["O", 0.3725, 0.7412, 0.7138], ["Ca", 0.8412, 0.2108, 0.676], ["Sc", 0.9971, 0.4879, 0.8363], ["O", 0.0531, 0.474, 0.9005], ["Sc", 0.7986, 0.2206, 0.5128], ["O", 0.6195, 0.1317, 0.9869], ["O", 0.616, 0.8128, 0.8215], ["O", 0.525, 0.1939, 0.7127], ["O", 0.3572, 0.8066, 0.8101], ["Ca", 0.9577, 0.9703, 0.5085], ["O", 0.457, 0.2191, 0.6129], ["O", 0.1344, 0.1437, 0.9854], ["O", 0.4252, 0.0401, 0.7669], ["O", 0.9765, 0.7511, 0.7167], ["O", 0.9708, 0.1607, 0.529], ["O", 0.1663, 0.7298, 0.9127], ["O", 0.7418, 0.378, 0.6726], ["O", 0.3927, 0.6191, 0.8995], ["O", 0.8782, 0.4005, 0.418], ["O", 0.6306, 0.5968, 0.4203], ["O", 0.9603, 0.8084, 0.9624], ["Ca", 0.7412, 0.9711, 0.8129], ["O", 0.3183, 0.3746, 0.8864], ["O", 0.9968, 0.7599, 0.5142], ["O", 0.2518, 0.9707, 0.9478], ["Sc", 0.4899, 0.7098, 0.8534], ["O", 0.8928, 0.555, 0.6043], ["O", 0.4418, 0.2823, 0.9595], ["O", 0.0551, 0.3124, 0.8366], ["O", 0.0715, 0.1402, 0.8977], ["Ca", 0.5026, 0.6513, 0.6759], ["Sc", 0.7339, 0.8038, 0.6575], ["Sc", 0.5619, 0.191, 0.7707], ["O", 0.6565, 0.3513, 0.5197], ["O", 0.6391, 0.6832, 0.6272], ["Ca", 0.7609, 0.2621, 0.8249], ["Ca", 0.2027, 0.2933, 0.7826], ["Sc", 0.7457, 0.6766, 0.8211], ["Sc", 0.0291, 0.8893, 0.6846], ["Sc", 0.2716, 0.6431, 0.7994], ["O", 0.7757, 0.0489, 0.4943], ["O", 0.5851, 0.1505, 0.8304], ["O", 0.3691, 0.8914, 0.4279], ["O", 0.3954, 0.821, 0.6204], ["Ca", 0.1028, 0.2928, 0.5031], ["O", 0.9549, 0.194, 0.6211], ["Ca", 0.8032, 0.438, 0.7344], ["O", 0.8549, 0.803, 0.7934], ["O", 0.2736, 0.4914, 0.9552], ["Sc", 0.7392, 0.5205, 0.6345]]}, "definitions": "The barrier for holes is the channel's valence edge less the insulator's, and that for electrons is the insulator's conduction edge less the channel's. By our own rule, the glass's valence edge passes over one filled level for every 20 anions, which in oxides usually puts it 0.2 to 0.7 eV under the highest, and with nitrogen can put it further. Its conduction edge passes over up to as many empty levels that are spread over fewer than ten atoms.", "run_times": ["r²SCAN and HSE06 on the channel's crystal in our DFT code (8 atoms): 40 s on 16 vCPUs (AMD EPYC).", "melt, quench and vibrations of the glass with PET-MAD, 6 runs (108 atoms): 1,427 to 1,481 s each on 4 vCPUs (Intel Xeon).", "r²SCAN relaxation of the glass in our DFT code, 6 runs (108 atoms): 115 to 456 s each on 16 vCPUs (AMD EPYC).", "levels of the glass in our DFT code, once with HSE06 and twice with dielectric-dependent PBE0, 6 runs (108 atoms): 247 to 586 s each on 16 vCPUs (AMD EPYC, Intel Xeon).", "melt and quench of the insulator on the channel with PET-MAD, 10 runs (230 atoms): 980 to 1,509 s each on 16 vCPUs (AMD EPYC, Intel Xeon).", "r²SCAN relaxation of the stack in our DFT code, 10 runs (230 atoms): 177 to 952 s each on 16 vCPUs (AMD EPYC, Intel Xeon)."]}